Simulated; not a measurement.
{"stack_from_the_bottom_up": "Rh(111) | 4 atomic planes of W(110) | Rh(111)", "subject": "The electrical resistance and the adhesion of a thin crystalline layer between two conductors, as at the floor of a via in a chip's wiring.", "series": ["Conductors on both sides of 4 atomic planes of W(110) (what changes is the conductor, and with it the match of the lattices)", "Films of W(110) between two crystals of Rh(111) (what changes is the film's thickness)", "Liners between two crystals of Rh(111) (what changes is the liner, which is one sheet, a film of about 1 nm, or a few such films)"], "method": {"structure": "Plane-wave PAW r²SCAN in our DFT code, at 0 K, with a smooth cutoff centred on 450 eV and no spin–orbit coupling. The slab has 80 atoms and 37 Å², with vacuum beyond it and a dipole correction. Its crystals share one plane lattice, at which each bulk was relaxed along the normal. Each lead's outer planes keep that bulk's spacing, and the upper ones move as one block. The rest was relaxed with 22 k-points in the plane and 0.2 eV of Gaussian smearing, without spin.", "search": "The learned potentials PET-MAD-XS and PET-MAD proposed forms, in 360 relaxations and short anneals. Those varied each crystal's translation and twin, and the number of each lead's atoms at its face (by whole formula units), which come from or go to its bulk. 2 of 2 independent searches ended within 0.01 J/m² of PET-MAD's lowest. r²SCAN relaxed 7 forms, and the lowest that kept both leads' crystals whole is given. The faces, their terminations and orientation, and the repeat were chosen, and not searched. The interfaces were kept sharp, so mixing and reaction weren't tried.", "resistance": "Landauer transmission at zero bias between two semi-infinite perfect crystals, from plane-wave PAW DFT in our DFT code, in r²SCAN, PBEsol and LAK (the meta-GGA of Lebeda, Aschebrock and Kümmel), all on one structure. The junction's potential comes from a slab of 140 atoms, with about 15 Å or more of each crystal, k-points that span 38 Å or more, a Gaussian smearing of 0.1 eV and no search for lower electronic states. Each crystal's potential comes from a bulk run of its own. The plane waves fade out smoothly around 450 eV in r²SCAN, 360 eV in PBEsol and 570 eV in LAK. The conductance per area, G, is averaged over the electrons' energies at 300 K, with the atoms at rest, and is summed over 128 inequivalent k-points in r²SCAN, on a fixed mesh of 18×14. With G₁ and G₂ the perfect crystals' ballistic conductances, the specific resistance is 1/G − (1/G₁ + 1/G₂)/2, a formula that takes the arriving electrons' directions to be randomised. 1 fΩ m² is 10⁻¹⁵ Ω m².", "adhesion": "The work of adhesion parts two materials. A bare lead is left with a perfect, pure face, for which any atoms come from or go to its bulk, and a film stays on its other side. The stack has the same layers from both ends, so only its upper side was parted. Each half keeps the stack's plane lattice, and was shaken and relaxed by r²SCAN, with no search for reconstructions. The energies are single points with 46 k-points and 0.15 eV of smearing, extrapolated to none, each with a search for lower electronic states, which tries other magnetic orders in r²SCAN only. PBEsol and RPBE use r²SCAN's structures, scaled evenly to their own mean volume of the two leads."}, "checks_and_errors": {"resistance": "This method missed its lab check. On sharp joins of 27 pairs of elemental metals, the main method differed from the resistances measured in cold, mostly sputtered multilayers by a factor of 1.8 on average, with 16 too high, and several off by over threefold. A magnet counted by a quarter of the sum of its two spins' resistances. Without the 4 pairs that mix most in those samples the mean factor was 1.6. Where two pairs' measurements differ by over 75%, it ordered them rightly 83% of the time. Through a layer of h-BN it was many orders of magnitude under the one measurement, whose transferred sheet may not have been in clean contact. We found no usable measurement for a conducting liner, a residue or a compound's join. As a second code, SIESTA with TBtrans repeated 88 of our smaller junctions in PBEsol, on the same structures and by the same formula. Of those, 53 had a liner or residue, and 81 were drawn at random. It gave no result on 2 more. It hadn't finished 2 more. Our DFT code's whole resistance differed from SIESTA's by a median 1.9%, and by at most 17%.", "adhesion": "Works of adhesion missed our lab check, on 12 similar pairs, nearly all with Cu. Clean cells at 0 K differed from the measurements, most of which were made hot, by 99% of their size on average (10 too high).", "our_tests_of_these_stacks": "In 12 stacks, longer leads with refined k-points moved the resistance by under 4%, but by 9% through graphene. In eight, denser k-points moved the work by under 1%. Relaxing 4 Å more of each lead moved the work by up to 3%, and the resistance by up to 4% in six joins and by 5, 9 and 21% through three crystalline films. In 11 such stacks drawn at random, a search of twice the effort from another seed found a form over 0.01 J/m² lower once, by 0.08 J/m². The match matters more: Mo(001) | TiN(001) | Mo(001) had about three times the resistance and twice the adhesion with Mo[100] along TiN[110], atom for atom, as with their cube axes aligned, at 8:9 cells.", "limits": "The film has no vacancies or grain boundaries, and its atoms are at rest, so it lacks a real film's own resistivity, and its resistance needn't rise with its thickness. A real liner is often amorphous, off its formula or oxidised. A small repeat has no widely spaced misfit dislocations, and fixes the crystals' orientation and strain."}, "layers_in_r²SCAN": {"lower Rh": {"crystal": "fcc", "surface_cells": 6, "principal_strains_in_the_plane_percent": [-0.6, -1.2], "strain_along_the_normal_percent": 0.5}, "W": {"crystal": "bcc", "surface_cells": 5, "principal_strains_in_the_plane_percent": [2.6, 1.2], "height_from_its_lowest_atom_to_its_highest_A": 6.62, "mean_and_largest_distance_of_an_atom_from_its_crystal's_site_A": [0.03, 0.08], "least_angle_between_its_closest_rows_and_those_of_the_crystal_below_deg": 19}, "upper Rh": {"crystal": "fcc", "surface_cells": 6, "principal_strains_in_the_plane_percent": [-0.6, -1.2], "strain_along_the_normal_percent": 0.5, "least_angle_between_its_closest_rows_and_those_of_the_crystal_below_deg": 19, "orientation": "the lower lead's, turned by 180° about the normal"}, "atoms_added_to_the_lower_and_the_upper_lead's_perfect_face": [0, 0]}, "resistance": {"by_method": {"r²SCAN": {"specific_resistance_fOhm_m2": 2.07, "conductance_per_fOhm_m2": 0.3974, "perfect_crystal's_ballistic_conductance_per_fOhm_m2": 2.23, "percent_of_channels_reflected": 82.2, "change_in_the_resistance_on_every_other_k_point_percent": -1.5}, "PBEsol": {"specific_resistance_fOhm_m2": 1.95, "conductance_per_fOhm_m2": 0.4171, "perfect_crystal's_ballistic_conductance_per_fOhm_m2": 2.22, "percent_of_channels_reflected": 81.2, "change_in_the_resistance_on_every_other_k_point_percent": -2.0}, "LAK": {"specific_resistance_fOhm_m2": 2.23, "conductance_per_fOhm_m2": 0.3747, "perfect_crystal's_ballistic_conductance_per_fOhm_m2": 2.26, "percent_of_channels_reflected": 83.4, "change_in_the_resistance_on_every_other_k_point_percent": 0.6}}, "range_across_methods_as_percent_of_their_mean": 13.4, "what_it_adds_to_a_via_of_10_by_10_nm_in_r²SCAN_ohm": 20.7}, "adhesion": {"W | upper Rh": {"work_of_adhesion_J_m2": {"r²SCAN": 5.28, "PBEsol": 5.5, "RPBE": 4.5}, "work_functions_of_the_parted_faces_in_r²SCAN_eV": {"lower half": 4.75, "upper half": 5.17}}}, "with_copper_for_comparison": {"Cu(111) | 4 atomic planes of W(110) | Cu(111)": {"specific_resistance_fOhm_m2": {"r²SCAN": 2.45, "PBEsol": 2.19, "LAK": 2.83}, "work_of_adhesion_J_m2": {"r²SCAN": 3.83, "PBEsol": 4.04, "RPBE": 3.09}}}, "bonds_and_charges_in_r²SCAN": {"lower Rh | W": {"spacing_of_the_two_first_layers_A": 2.24, "their_ranges_of_heights_A": [0.29, 0.03], "pairs_of_the_two_materials": {"Rh-W": {"shortest_A": 2.44, "within_3.44_A": {"per_nm2": 43.4, "mean_A": 2.8}}}, "atoms_at_the_interface": {"lower Rh": {"Rh": {"atoms": 6, "mean_bader_charge_e": -0.26, "mean_hirshfeld_moment_muB": -0.01}}, "W": {"W": {"atoms": 5, "mean_bader_charge_e": 0.31, "mean_hirshfeld_moment_muB": 0.0}}}}, "W | upper Rh": {"spacing_of_the_two_first_layers_A": 2.24, "their_ranges_of_heights_A": [0.03, 0.29], "pairs_of_the_two_materials": {"W-Rh": {"shortest_A": 2.44, "within_3.44_A": {"per_nm2": 43.4, "mean_A": 2.8}}}, "atoms_at_the_interface": {"W": {"W": {"atoms": 5, "mean_bader_charge_e": 0.31, "mean_hirshfeld_moment_muB": 0.0}}, "upper Rh": {"Rh": {"atoms": 6, "mean_bader_charge_e": -0.26, "mean_hirshfeld_moment_muB": -0.01}}}}, "the leads' deeper relaxed planes": {"lower Rh": {"Rh": {"atoms": 12, "mean_bader_charge_e": -0.01, "mean_hirshfeld_moment_muB": -0.06}}, "upper Rh": {"Rh": {"atoms": 12, "mean_bader_charge_e": -0.01, "mean_hirshfeld_moment_muB": -0.06}}}, "net_bader_charge_e_per_nm2": {"lower Rh": -4.4, "W": 8.8, "upper Rh": -4.4}}, "notes": ["r²SCAN found moments of up to 0.4 μB in the stack, 0.4 μB in the lower half and 0.4 μB in the upper half, counting the slab's far faces. The other methods' single points lost them, so those moments may be an artefact of r²SCAN."], "structure": {"about": "The relaxed slab. Its first 12 atoms and its next 12 are perfect crystal, which the lower and the upper lead continue.", "cell_A": [[5.335, 0.0, 0.0], [1.3736, 6.9069, 0.0], [0.0, 0.0, 42.0]], "atoms_A": [["Rh", 5.341, 3.063, 8.705], ["Rh", 4.021, 5.365, 8.705], ["Rh", 1.326, 0.761, 8.705], ["Rh", 2.673, 3.063, 8.705], ["Rh", 1.353, 5.365, 8.705], ["Rh", 3.994, 0.761, 8.705], ["Rh", 4.009, 3.829, 6.5], ["Rh", 2.688, 6.131, 6.5], ["Rh", 5.329, 1.526, 6.5], ["Rh", 1.341, 3.829, 6.5], ["Rh", 5.356, 6.131, 6.5], ["Rh", 2.662, 1.526, 6.5], ["Rh", 3.088, 3.292, 33.11], ["Rh", 4.408, 0.989, 33.11], ["Rh", 1.767, 5.594, 33.11], ["Rh", 5.755, 3.292, 33.11], ["Rh", 1.741, 0.989, 33.11], ["Rh", 4.435, 5.594, 33.11], ["Rh", 1.755, 4.057, 35.316], ["Rh", 3.076, 1.755, 35.316], ["Rh", 5.77, 6.36, 35.316], ["Rh", 4.423, 4.057, 35.316], ["Rh", 0.408, 1.755, 35.316], ["Rh", 3.102, 6.36, 35.316], ["Rh", 3.961, 0.803, 15.42], ["Rh", 2.673, 3.063, 15.524], ["Rh", 1.409, 5.349, 15.418], ["Rh", 1.264, 0.726, 15.236], ["Rh", 5.334, 3.052, 15.359], ["Rh", 4.098, 5.395, 15.242], ["Rh", 2.643, 1.544, 13.109], ["Rh", 1.348, 3.836, 13.088], ["Rh", 5.392, 6.144, 13.071], ["Rh", 5.31, 1.546, 13.088], ["Rh", 4.007, 3.83, 13.113], ["Rh", 2.711, 6.125, 13.075], ["Rh", 1.331, 2.3, 10.883], ["Rh", 5.35, 4.601, 10.881], ["Rh", 2.662, -0.001, 10.88], ["Rh", 3.998, 2.299, 10.889], ["Rh", 2.683, 4.598, 10.884], ["Rh", -0.005, -0.001, 10.877], ["W", 1.168, 3.77, 17.621], ["W", 3.514, 5.152, 17.596], ["W", 6.006, 6.541, 17.597], ["W", 1.767, 1.046, 17.601], ["W", 4.127, 2.412, 17.627], ["W", 5.043, 4.478, 19.804], ["W", 2.124, 5.859, 19.807], ["W", 3.173, 0.323, 19.801], ["W", 5.58, 1.711, 19.809], ["W", 2.646, 3.095, 19.818], ["W", 3.596, 5.162, 22.013], ["W", 6.011, 6.541, 22.009], ["W", 1.702, 1.022, 21.997], ["W", 4.101, 2.403, 22.011], ["W", 1.173, 3.791, 22.01], ["W", 2.194, 5.882, 24.216], ["W", 3.184, 0.339, 24.19], ["W", 5.56, 1.697, 24.194], ["W", 2.57, 3.081, 24.217], ["W", 5.059, 4.465, 24.219], ["Rh", 1.738, 0.989, 26.292], ["Rh", 4.403, 5.637, 26.4], ["Rh", 5.811, 3.276, 26.396], ["Rh", 4.399, 0.977, 26.457], ["Rh", 1.706, 5.56, 26.583], ["Rh", 3.166, 3.322, 26.569], ["Rh", 0.415, 1.764, 28.727], ["Rh", 3.083, 6.378, 28.708], ["Rh", 4.459, 4.07, 28.744], ["Rh", 3.074, 1.757, 28.702], ["Rh", 5.751, 6.379, 28.729], ["Rh", 1.779, 4.051, 28.74], ["Rh", 4.417, 2.527, 30.934], ["Rh", 0.399, 0.226, 30.932], ["Rh", 3.103, 4.832, 30.936], ["Rh", 1.75, 2.524, 30.931], ["Rh", 3.065, 0.225, 30.927], ["Rh", 5.771, 4.832, 30.939]]}, "run_times": ["r²SCAN relaxation of a bulk crystal, in our DFT code, 2 runs (1 atoms): 4 to 5 s each on 8 vCPUs (AMD EPYC).", "r²SCAN relaxation of the bulk crystals on their common plane lattice, in our DFT code (1 atoms): 68 s on 16 vCPUs (Intel Xeon).", "search for the stack's forms with the learned potentials PET-MAD-XS and PET-MAD, 2 runs (80 atoms): 331 to 343 s each on 16 vCPUs (AMD EPYC, Intel Xeon).", "r²SCAN relaxation of the stack, in our DFT code, 7 runs (78 to 80 atoms): 555 to 1,565 s each on 16 vCPUs (AMD EPYC, Intel Xeon).", "r²SCAN single point of a strained bulk crystal, in our DFT code (1 atoms): 63 s on 16 vCPUs (Intel Xeon).", "r²SCAN single point, in our DFT code, 3 runs (30 to 80 atoms): 671 to 3,214 s each on 16 vCPUs (AMD EPYC, Intel Xeon).", "r²SCAN relaxation of one of the parted halves, in our DFT code, 2 runs (30 to 50 atoms): 75 to 96 s each on 16 vCPUs (AMD EPYC, Intel Xeon).", "PBEsol relaxation of a bulk crystal, in our DFT code (1 atoms): 9 s on 8 vCPUs (AMD EPYC).", "PBEsol single point, in our DFT code, 2 runs (30 to 50 atoms): 161 to 208 s each on 16 vCPUs (AMD EPYC, Intel Xeon).", "RPBE relaxation of a bulk crystal, in our DFT code (1 atoms): 6 s on 8 vCPUs (AMD EPYC).", "RPBE single point, in our DFT code, 2 runs (30 to 50 atoms): 139 to 246 s each on 16 vCPUs (AMD EPYC).", "PBEsol single point, in our DFT code (80 atoms): 249 s on 32 vCPUs (AMD EPYC).", "RPBE single point, in our DFT code (80 atoms): 629 s on 32 vCPUs (Intel Xeon).", "r²SCAN transmission in our DFT code (140 atoms): 1,183 s on 32 vCPUs (Intel Xeon).", "PBEsol transmission in our DFT code (140 atoms): 799 s on 32 vCPUs (Intel Xeon).", "LAK transmission in our DFT code (140 atoms): 1,129 s on 32 vCPUs (Intel Xeon)."]}